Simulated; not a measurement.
{"formula": "MgCl2·H2O", "space_group": "Pnma", "property": "electric field gradients and quadrupole couplings", "method": {"name": "r²SCAN+rVV10", "program": "dft", "known_error": "In our tests on 74 crystals, 83 quadrupole couplings of various elements lay typically 10% from the measured ones, and within 25% four times in five, though small ones can be far off."}, "notes": ["The gradients are for atoms at rest. Vzz is the tensor's principal value of largest size. A coupling is the size of eQVzz/h, for the isotope's tabulated quadrupole moment Q (Stone, IAEA, INDC(NDS)-0833, 2021). A site's number counts its element's sites in the structure's order.", "Our tests had no ²H. Where water or a CH₃, NH₃ or NH₄ group turns, a measured coupling is an average, and can be far smaller.", "The remaining notes are on the crystal's structure and ground state.", "The gap in r²SCAN+rVV10 is typically 20 to 30% too narrow, by our tests."], "values": {"sites": {"Mg": {"Vzz_1e21_V_per_m2": -1.18, "asymmetry": 0.27, "isotope": "25Mg", "quadrupole_coupling_size_MHz": 5.69, "highest_NQR_line_MHz": 1.68}, "O": {"Vzz_1e21_V_per_m2": -15.7, "asymmetry": 0.66, "isotope": "17O", "quadrupole_coupling_size_MHz": 9.74, "highest_NQR_line_MHz": 2.73}, "H1": {"Vzz_1e21_V_per_m2": 3.82, "asymmetry": 0.14, "isotope": "2H", "quadrupole_coupling_size_MHz": 0.264, "highest_NQR_line_MHz": 0.207}, "H2": {"Vzz_1e21_V_per_m2": 3.88, "asymmetry": 0.14, "isotope": "2H", "quadrupole_coupling_size_MHz": 0.268, "highest_NQR_line_MHz": 0.21}, "Cl1": {"Vzz_1e21_V_per_m2": -3.51, "asymmetry": 0.17, "Vzz_axis": "towards a neighbouring H", "isotope": "35Cl", "quadrupole_coupling_size_MHz": 6.94, "highest_NQR_line_MHz": 3.49}, "Cl2": {"Vzz_1e21_V_per_m2": -1.39, "asymmetry": 0.01, "Vzz_axis": "along c", "isotope": "35Cl", "quadrupole_coupling_size_MHz": 2.75, "highest_NQR_line_MHz": 1.37}}}, "structure": {"cell": {"a": 8.827, "b": 3.61, "c": 11.238}, "sites": [["Mg", "4c", 0.1839, 0.25, 0.0216], ["O", "4c", 0.3357, 0.25, 0.1531], ["H", "4c", 0.3106, 0.25, 0.2373], ["H", "4c", 0.4452, 0.25, 0.1447], ["Cl", "4c", 0.1873, 0.25, 0.4098], ["Cl", "4c", 0.4672, 0.25, 0.627]], "relaxed_in": "r²SCAN+rVV10", "starting_structure": "a measured one from the Crystallography Open Database"}, "ground_state": {"method": "r²SCAN+rVV10", "program": "dft", "energy_above_hull_meV_per_atom": 0, "magnetic_order": "none"}, "notes_on_the_results": {"notes": ["By Löwdin's projections, Cl1's p orbital along the axis of Vzz holds 1.92 electrons, and the two across it 1.90 each on average; Cl2's p orbital along the axis of Vzz holds 1.93 electrons, and the two across it 1.91 each on average. These counts move charge from anions to cations, so they compare only between sites with like neighbours, and to about 0.03 electron. In our tests an imbalance of under 0.2 electron followed the gradient poorly."]}, "run_times": {"this_property": ["r²SCAN+rVV10 single point with electric field gradients (24 atoms, 120 k-points): 5 s on 16 vCPUs (AMD EPYC).", "r²SCAN+rVV10 single point (24 atoms, 120 k-points): 9 s on 16 vCPUs (AMD EPYC).", "Together these used 3.7 vCPU-minutes."]}}